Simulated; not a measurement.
{"formula": "Sr2Rh3O8", "space_group": "C2/m", "property": "a calculation that gave no result", "of": {"calculation": "magnetocrystalline anisotropy", "settings": {"functional": "r2SCAN", "self-consistent": false}}, "method": {"name": "magnetocrystalline anisotropy, for the crystal as relaxed in r²SCAN", "program": "dft"}, "notes": ["The remaining notes are on the crystal's structure and ground state.", "r²SCAN can choose the wrong magnetic order, or give one to a crystal that really has none."], "caution": "The crystal's structure or ground state is in some doubt; see the notes after the results.", "structure": {"cell": {"a": 11.484, "b": 6.22, "c": 5.296, "beta": 110.14}, "sites": [["Sr", "4i", 0.2772, 0, 0.8293], ["Rh", "2a", 0, 0, 0], ["Rh", "4h", 0, 0.2552, 0.5], ["O", "4i", 0.0943, 0, 0.4068], ["O", "4i", 0.3995, 0, 0.5359], ["O", "8j", 0.0971, 0.2199, 0.8878]], "relaxed_in": "r²SCAN", "starting_structure": "a calculated one from the Alexandria database"}, "ground_state": {"method": "r²SCAN", "program": "dft", "energy_above_hull_meV_per_atom": 0, "magnetic_order": "antiferromagnetic"}, "notes_on_the_results": {"notes": ["The anisotropy is not settled, since second variation couldn't be solved, and self-consistent runs alone aren't made for an order of so low a symmetry. The finest k-mesh has 48 points, with a smearing of 0.05 eV.", "The remaining notes are on the crystal's structure and ground state.", "In its magnetic order, a distortion strains the crystal by up to 0.7% and shifts atoms by up to 0.05 Å, which is averaged out in the structure that is given.", "Without a U, the gap in r²SCAN of a compound with moments on an open d shell can be several times too narrow.", "The ground state leaves out spin–orbit coupling, which is strong on Rh, and can change or remove the moments, and with them the order and any gap."]}, "run_times": {"this_calculation": ["r²SCAN single point with force-theorem magnetic anisotropy, stopped by an error (26 atoms, 48 k-points, spin-polarised): 93 s on 16 vCPUs (Intel Xeon).", "r²SCAN single point (26 atoms, 48 k-points, spin-polarised): 25 s on 16 vCPUs (AMD EPYC).", "pymatgen, Ewald sums of magnetic dipoles: 1 s on 4 vCPUs (AMD EPYC).", "Together these used 32 vCPU-minutes."]}}